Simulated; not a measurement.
{"material": "amorphous Si₆₉Ta₃₁ oxynitride with 6% N", "family": "silicate, aluminate and oxynitride glasses", "design": {"Al": 0, "Mg": 0, "Sr": 0, "La": 0, "Y": 0, "Sc": 0, "Ta": 31, "Ti": 0, "nitrogen": 6}, "nominal_atomic_percent": {"Si": 22.31, "Ta": 10.03, "O": 63.6, "N": 4.06}, "method": "A learned potential (a NEP fitted to r²SCAN) cooled 16 melts of about 399 atoms from 3877 K at 7 K/ps in LAMMPS. Anions were kept from pairing in the melts, and any percentage of N in the name is of the anions. The densities and neighbours are the potential's, at 300 K, over the 16 that stayed amorphous. The mean coordination counts the anions around a cation, which lie within 2.1 Å of Si and 2.6 Å of Ta, or 0.1 Å more for nitrogen. The neighbours are counted in the same way. The rest are means over small cells, which the potential quenched faster. r²SCAN in the DFT code relaxed the atoms without spin, in a cell whose volume the potential had set, and HSE06 was run on the result. A gap lies between a cell's highest filled and lowest empty levels at Γ, so tail and defect states count. The formation energy is from the elements' crystals and O₂ and N₂ molecules, with no correction. The quench is many orders of magnitude faster than any real melt's, and the glass has no hydrogen or pores, so a deposited film may be denser or lighter. This composition may crystallise, unmix or lose nitrogen when it is really melted.", "check_against_measurements": {"summary": "This method's density was compared with 56 measurements on bulk silicate, aluminate and oxynitride glasses, of which 23 were new after the potential's last refit. It was 4% low on average and 11% low at worst, in the only glass with Ta, and a change between two glasses was off by 3.7% (root mean square). Only one glass had Ti, and every one with nitrogen also had Mg, Sr, Sc, Y or La. The number density is the same quantity over the known mean mass, so it has the same errors. No deposited film was compared, and nor was any gap, formation energy or coordination number.", "properties": {"density": {"bar": "met", "least_change_taken_as_resolved": "8%"}, "number density": {"bar": "met", "least_change_taken_as_resolved": "8%"}}}, "density_g_per_cm3": {"mean": 3.76, "standard_error": 0.017}, "atoms_per_nm3": {"mean": 64.404, "standard_error": 0.324}, "mean_coordination": {"mean": 4.33, "standard_error": 0.007}, "formation_energy_ev_per_atom": {"mean": -2.767, "standard_error": 0.007}, "r2scan_gap_ev": {"mean": 3.317, "standard_error": 0.245}, "hse06_gap_ev": {"mean": 4.307, "standard_error": 0.253}, "each_glass_density_g_per_cm3": [3.753, 3.75, 3.796, 3.732, 3.779, 3.7, 3.917, 3.769, 3.855, 3.831, 3.654, 3.773, 3.754, 3.66, 3.749, 3.693], "neighbours": {"Si": {"O": {"number": 3.764, "distance_angstrom": 1.627}, "N": {"number": 0.237, "distance_angstrom": 1.721}}, "Ta": {"O": {"number": 4.507, "distance_angstrom": 1.955}, "N": {"number": 0.552, "distance_angstrom": 1.99}}}, "small_cells": {"asked": 6, "relaxed": 6, "with_hse06": 6, "whose_relaxation_ended_early": 0, "with_crystalline_order": 0}, "run_times": ["a learned potential's quench at 7 K/ps in LAMMPS, 4 melts to a run, 4 runs (399 atoms): 3,501 to 4,663 s each on 4 vCPUs (AMD EPYC).", "a learned potential's quench of 6 small cells in LAMMPS (80 atoms): 245 s on 4 vCPUs (AMD EPYC).", "r²SCAN relaxation, 6 runs (77 to 81 atoms): 41 to 98 s each on 16 vCPUs (AMD EPYC, Intel Xeon).", "r²SCAN single point, 6 runs (77 to 81 atoms): 6 to 21 s each on 16 vCPUs (AMD EPYC, Intel Xeon).", "HSE06 single point, 6 runs (77 to 81 atoms): 13 to 24 s each on 16 vCPUs (AMD EPYC)."]}